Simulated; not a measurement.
{"formula": "BaPt2Ga2", "space_group": "P2_1/c", "property": "electric field gradients and quadrupole couplings", "method": {"name": "r²SCAN", "program": "dft", "known_error": "These runs use's own PAW data, which differ from the ground state's."}, "notes": ["The gradients are for atoms at rest. Vzz is the tensor's principal value of largest size. A coupling is the size of eQVzz/h, for the isotope's tabulated quadrupole moment Q (Stone, IAEA, INDC(NDS)-0833, 2021). A site's number counts its element's sites in the structure's order.", "Spin–orbit coupling is left out, which can move the gradients at and beside Pt. In our tests it moved some heavy elements' by next to nothing, and Bi's in Bi₂Se₃ by over half."], "caution": "Some of these results are doubtful; see the notes after them.", "values": {"sites": {"Ba": {"Vzz_1e21_V_per_m2": 9.1, "asymmetry": 0.97, "isotope": "137Ba", "quadrupole_coupling_size_MHz": 51.9, "highest_NQR_line_MHz": 29.7}, "Pt1": {"Vzz_1e21_V_per_m2": 32.9, "asymmetry": 0.51, "Vzz_axis": "at 80° to its shortest bond (to Ga)"}, "Pt2": {"Vzz_1e21_V_per_m2": -10.7, "asymmetry": 0.77, "Vzz_axis": "at 51° to its shortest bond (to Ga)"}, "Ga1": {"Vzz_1e21_V_per_m2": 9.53, "asymmetry": 0.85, "isotope": "69Ga", "quadrupole_coupling_size_MHz": 39.4, "highest_NQR_line_MHz": 21.9}, "Ga2": {"Vzz_1e21_V_per_m2": 13.9, "asymmetry": 0.69, "isotope": "69Ga", "quadrupole_coupling_size_MHz": 57.6, "highest_NQR_line_MHz": 31.0}}}, "structure": {"cell": {"a": 8.483, "b": 6.612, "c": 8.208, "beta": 95.76}, "sites": [["Ba", "4e", 0.2333, 0.1097, 0.0007], ["Pt", "4e", 0.145, 0.6711, 0.1747], ["Pt", "4e", 0.3727, 0.5981, 0.8936], ["Ga", "4e", 0.074, 0.5755, 0.8741], ["Ga", "4e", 0.4414, 0.6536, 0.1914]], "relaxed_in": "r²SCAN", "starting_structure": "a calculated one from the Materials Project"}, "ground_state": {"method": "r²SCAN", "program": "dft", "energy_above_hull_meV_per_atom": 0, "magnetic_order": "none"}, "notes_on_the_results": {"notes": ["By Löwdin's projections in the DFT code, Pt1's d orbitals hold 9.05 electrons, and dxy + dx²−y² − (dxz + dyz)/2 − dz² is −0.18, with z along the axis of Vzz; Pt2's d orbitals hold 9.00 electrons, and dxy + dx²−y² − (dxz + dyz)/2 − dz² is +0.07, with z along the axis of Vzz. These counts move charge from anions to cations, so they compare only between sites with like neighbours, and to about 0.03 electron. A positive imbalance makes Vzz more positive, but uneven p orbitals, which aren't counted, often outweigh it.", "The gradient at Pt1 and Pt2 is what is left of large parts that cancel.", "At Ba, Ga1 and Ga2, a coarser mesh of k-points may change the gradient by up to a quarter, or by 0.04 × 10²¹ V/m² where it is small.", "We haven't compared a gradient at Pt1 and Pt2 with measurement, so the known error doesn't cover it.", "Where the asymmetry is near 1, Vzz's sign and axis say little.", "The remaining notes are on the crystal's structure and ground state.", "Learned potentials relaxed some other structures of this formula and put them higher, and DFT didn't calculate them, so one may still be lower."]}, "run_times": {"this_property": ["r²SCAN single point with electric field gradients (20 atoms, 420 k-points): 50 s on 16 vCPUs (Intel Xeon).", "r²SCAN single point with electric field gradients on a coarser k-mesh as a check (20 atoms, 200 k-points): 3.5 min on 4 vCPUs (Intel Xeon).", "r²SCAN single point (20 atoms, 200 k-points): 41 s on 16 vCPUs (AMD EPYC).", "Together these used 38 vCPU-minutes."]}}